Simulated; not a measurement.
{"formula": "CrW3(PO4)6", "space_group": "P1", "property": "a calculation that gave no result", "of": {"calculation": "the dielectric response"}, "method": {"name": "the dielectric response, for the crystal as relaxed in r²SCAN+U (U = 1 eV on Cr and 3 eV on W)", "program": "dft"}, "notes": ["Perturbation theory here doesn't take r²SCAN+U with spin. So this calculation moves atoms for the vibrations and the Born charges, and takes the electronic permittivity from HSE06, or failing that from PBEsol. It also repeats the whole in PBEsol, for comparison.", "The remaining notes are on the crystal's structure and ground state.", "The gap in r²SCAN+U may be too narrow, but a U on Mo or W can also open a gap in a crystal that is really a metal.", "The magnetic orders were compared without spin–orbit coupling, which is strong on W, and can change which is lowest.", "r²SCAN+U can choose the wrong magnetic order, or give one to a crystal that really has none.", "With a U, an order of the d orbitals can distort a crystal far more than it really does."], "caution": "The crystal's structure or ground state is in some doubt; see the notes after the results.", "structure": {"cell": {"a": 8.52, "b": 8.533, "c": 8.801, "alpha": 118.65, "beta": 90.06, "gamma": 119.77}, "sites": [["Cr", "1a", 0, 0, 0], ["W", "1a", 0.2103, 0.4232, 0.6429], ["W", "1a", 0.5, 0.9943, 0.4913], ["W", "1a", 0.7097, 0.4153, 0.1318], ["P", "1a", 0.1105, 0.4858, 0.3058], ["P", "1a", 0.3132, 0.2016, 0.8145], ["P", "1a", 0.3817, 0.2027, 0.3092], ["P", "1a", 0.6095, 0.9272, 0.8234], ["P", "1a", 0.8245, 0.9279, 0.3133], ["P", "1a", 0.8854, 0.4957, 0.8136], ["O", "1a", 0.0776, 0.5221, 0.7887], ["O", "1a", 0.1158, 0.3121, 0.1468], ["O", "1a", 0.139, 0.4957, 0.482], ["O", "1a", 0.1559, 0.0403, 0.8404], ["O", "1a", 0.2063, 0.0401, 0.148], ["O", "1a", 0.2618, 0.7043, 0.3382], ["O", "1a", 0.2823, 0.3613, 0.8091], ["O", "1a", 0.3454, 0.3297, 0.486], ["O", "1a", 0.3513, 0.0865, 0.6384], ["O", "1a", 0.4457, 0.0781, 0.3436], ["O", "1a", 0.4509, 0.7095, 0.7894], ["O", "1a", 0.5037, 0.3524, 0.9763], ["O", "1a", 0.5515, 0.3752, 0.2939], ["O", "1a", 0.5572, 0.9273, 0.6521], ["O", "1a", 0.5962, 0.0983, 0.9869], ["O", "1a", 0.6295, 0.8829, 0.3362], ["O", "1a", 0.7349, 0.2897, 0.6324], ["O", "1a", 0.7999, 0.9624, 0.845], ["O", "1a", 0.82, 0.7292, 0.2729], ["O", "1a", 0.8491, 0.9675, 0.1635], ["O", "1a", 0.8594, 0.4508, 0.9636], ["O", "1a", 0.8855, 0.6847, 0.8494], ["O", "1a", 0.9148, 0.4582, 0.2689], ["O", "1a", 0.9809, 0.1212, 0.4985]], "relaxed_in": "r²SCAN+U (U = 1 eV on Cr and 3 eV on W)", "starting_structure": "a calculated one from the Materials Project"}, "ground_state": {"method": "r²SCAN+U", "program": "dft", "energy_above_hull_meV_per_atom": 4, "magnetic_order": "ferrimagnetic", "kind_of_order_is_decided_in_this_method": false}, "notes_on_the_results": {"notes": ["It was stopped before it finished.", "The remaining notes are on the crystal's structure and ground state.", "The crystal's relaxation began in space group R3 with 34 atoms in the primitive cell, and didn't keep that symmetry.", "The magnetic order is undecided, since the lowest states are too close to rank with confidence."]}, "run_times": {"this_calculation": ["r²SCAN+U finite-difference Γ-point phonons with their ground state, unfinished (34 atoms, 48 k-points, spin-polarised): 5.8 h on 16 vCPUs (AMD EPYC)."]}}